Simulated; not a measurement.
{"formula": "C15H19CoO", "space_group": "P-1", "property": "relaxed structure and formation energy", "method": {"name": "r²SCAN+rVV10", "program": "dft", "known_error": "On molecular and organic crystals with hydrogen in our tests, none with a Hubbard U, it put 14 formation energies 0.1 eV per atom below their measured enthalpies, and made volumes 5% too small, on average. Its competing phases and elements may have used any of our builds. Put on one zero, their energies agreed within 0.13 meV per atom in nine of ten, but about one magnetic run in fifty ended in another state."}, "notes": ["The hull is built from a list of measured and predicted phases of these elements, in the same method. Most of those were relaxed by a learned potential and then loosely by DFT, which in a few left the potential's cell as it was.", "In our tests the cohesive energies of 22 transition metals missed by 0.4 eV per atom on average, and a compound carries its elements' errors in proportion.", "The formation energy leaves out zero-point energy, which matters with so much hydrogen.", "The cohesive energy is relative to free atoms, and not to free molecules.", "An organic compound can lie far above the hull and still keep, since its bonds change only over high barriers.", "The groups are judged by their atoms' distances, and leave out bonds to metals.", "A label such as H1 counts that element's sites, in the structure's order.", "Our list of phases has no other structure of this formula, so none was compared.", "In a crystal of molecules, the gap in r²SCAN+rVV10 was typically 35 to 45% narrower than by G₀W₀ in our tests."], "structure": {"cell": {"a": 7.372, "b": 8.35, "c": 11.555, "alpha": 92.63, "beta": 104.01, "gamma": 113.34}, "sites": [["Co", "2i", 0.1777, 0.3182, 0.2189], ["H", "2i", 0.0138, 0.3872, 0.8197], ["H", "2i", 0.0074, 0.1015, 0.7287], ["H", "2i", 0.0888, 0.6303, 0.338], ["H", "2i", 0.088, 0.8036, 0.5152], ["H", "2i", 0.0915, 0.1147, 0.8875], ["H", "2i", 0.1433, 0.1808, 0.4802], ["H", "2i", 0.1379, 0.3904, 0.499], ["H", "2i", 0.1549, 0.65, 0.0231], ["H", "2i", 0.1811, 0.4518, 0.7272], ["H", "2i", 0.1695, 0.8655, 0.0482], ["H", "2i", 0.2691, 0.1626, 0.8015], ["H", "2i", 0.3104, 0.4356, 0.0137], ["H", "2i", 0.3156, 0.9545, 0.2504], ["H", "2i", 0.3783, 0.8336, 0.0184], ["H", "2i", 0.3714, 0.1606, 0.0975], ["H", "2i", 0.3911, 0.6758, 0.2057], ["H", "2i", 0.419, 0.9673, 0.7342], ["H", "2i", 0.4972, 0.4473, 0.5927], ["H", "2i", 0.5169, 0.0562, 0.6128], ["C", "2i", 0.0086, 0.7514, 0.6795], ["C", "2i", 0.0387, 0.4506, 0.7407], ["C", "2i", 0.0502, 0.6316, 0.7588], ["C", "2i", 0.0495, 0.2539, 0.4531], ["C", "2i", 0.0742, 0.8866, 0.7852], ["C", "2i", 0.1162, 0.7662, 0.8639], ["C", "2i", 0.1123, 0.0753, 0.8017], ["C", "2i", 0.2094, 0.7798, 0.9948], ["C", "2i", 0.3617, 0.4247, 0.1077], ["C", "2i", 0.3916, 0.2784, 0.1519], ["C", "2i", 0.4075, 0.5531, 0.2091], ["C", "2i", 0.4593, 0.3172, 0.2821], ["C", "2i", 0.4667, 0.488, 0.3164], ["C", "2i", 0.4681, 0.0215, 0.3152], ["C", "2i", 0.4955, 0.7958, 0.6334], ["O", "2i", 0.427, 0.7422, 0.5241]], "relaxed_in": "r²SCAN+rVV10", "before_relaxation": {"source": "a measured one from the Crystallography Open Database", "space_group": "P-1", "cell": {"a": 7.536, "b": 8.458, "c": 11.715, "alpha": 92.4, "beta": 103.84, "gamma": 113.19}, "sites": [["Co", "2i", 0.1801, 0.3183, 0.2185], ["H", "2i", 0.0143, 0.3995, 0.8099], ["H", "2i", 0.0159, 0.093, 0.7381], ["H", "2i", 0.0695, 0.613, 0.3308], ["H", "2i", 0.072, 0.7904, 0.5228], ["H", "2i", 0.096, 0.1022, 0.8788], ["H", "2i", 0.1217, 0.1781, 0.4712], ["H", "2i", 0.1369, 0.3721, 0.4891], ["H", "2i", 0.1555, 0.6624, 0.0142], ["H", "2i", 0.1676, 0.4647, 0.7304], ["H", "2i", 0.1736, 0.8568, 0.0361], ["H", "2i", 0.2485, 0.1407, 0.7984], ["H", "2i", 0.3204, 0.4316, 0.0238], ["H", "2i", 0.3259, 0.9605, 0.2742], ["H", "2i", 0.3519, 0.8229, 0.0043], ["H", "2i", 0.3748, 0.1685, 0.1057], ["H", "2i", 0.4028, 0.6632, 0.2023], ["H", "2i", 0.4479, 0.9666, 0.7349], ["H", "2i", 0.4928, 0.4522, 0.603], ["H", "2i", 0.4974, 0.0337, 0.6157], ["C", "2i", 0.0058, 0.7531, 0.6809], ["C", "2i", 0.0388, 0.456, 0.7404], ["C", "2i", 0.0446, 0.6326, 0.758], ["C", "2i", 0.05, 0.2521, 0.4503], ["C", "2i", 0.0694, 0.8831, 0.7839], ["C", "2i", 0.1098, 0.7642, 0.8614], ["C", "2i", 0.111, 0.0707, 0.8013], ["C", "2i", 0.2058, 0.7777, 0.9899], ["C", "2i", 0.366, 0.4217, 0.1096], ["C", "2i", 0.3948, 0.2773, 0.1542], ["C", "2i", 0.4112, 0.5485, 0.2076], ["C", "2i", 0.4572, 0.3159, 0.2814], ["C", "2i", 0.4659, 0.4851, 0.3142], ["C", "2i", 0.4676, 0.0259, 0.3184], ["C", "2i", 0.4988, 0.796, 0.6339], ["O", "2i", 0.4346, 0.7431, 0.5271]]}}, "values": {"formation_energy_eV_per_atom": -0.071, "energy_above_hull_meV_per_atom": 169, "cohesive_energy_eV_per_atom": 4.73, "band_gap_eV": 2.87, "gap_is_direct": true, "least_direct_gap_eV": 2.87, "density_g_per_cm3": 1.46, "volume_Å3_per_atom": 8.69, "magnetic_order": "none", "covalent_groups_of_non_metals_per_formula_unit": {"C8H12": 1, "C7H7O": 1}, "dimensions_of_bonding": 0, "is_polar": false, "nearest_neighbours_Å": {"H–C": 1.08, "C–O": 1.23, "C–C": 1.42, "Co–C": 1.95}, "neighbours": {"Co": "9 C at 1.95 to 2.07 Å", "H1, H2, H3, H4, H5, H6, H7, H8, H9, H10, H11, H12, H13, H14, H15, H16, H17, H18 and H19": "1 C at 1.08 to 1.10 Å", "C1, C3, C5, C6 and C12": "3 C at 1.44 to 1.48 Å and 1 Co at 1.95 to 2.03 Å", "C2, C4, C7, C8 and C14": "3 H at 1.09 to 1.10 Å and 1 C at 1.48 to 1.51 Å", "C9, C10, C11 and C13": "1 H at 1.08 Å, 2 C at 1.42 to 1.44 Å (C–C–C 108 to 109°) and 1 Co at 2.03 to 2.07 Å", "C15": "1 O at 1.23 Å and 2 C at 1.46 and 1.51 Å", "O": "1 C at 1.23 Å"}, "lowest_mixture_of_other_formulas": [{"formula": "CH4", "space_group": "I-43m", "share_of_atoms": 0.59, "formation_energy_eV_per_atom": -0.258, "structure_is_from": "the Materials Project"}, {"formula": "C", "share_of_atoms": 0.299}, {"formula": "H2O", "space_group": "R-3", "share_of_atoms": 0.083, "formation_energy_eV_per_atom": -1.067, "structure_is_from": "the Materials Project"}, {"formula": "Co", "share_of_atoms": 0.028}], "energy_above_that_mixture_meV_per_atom": 169}, "measured": ["Measured at 110 K: a = 7.536 Å, b = 8.458 Å, c = 11.715 Å, α = 92.40°, β = 103.84° and γ = 113.19° (Mutseneck et al., Organometallics, 2004; COD 4061164). The relaxed volume is 5.0% smaller. In the measured cell, the relaxed fractional coordinates put every atom but H within 0.06 Å of its measured place, and every H within 0.27 Å. A measured place of H is often rough, above all where it was found with X-rays, which hardly see H and put it too near the atom that it is bonded to."], "notes_on_the_results": {"notes": ["DFT reaches this structure both by itself and after a learned potential has taken the relaxation's first steps. No distortion of lower symmetry was looked for, except any that an order of spins or orbitals brings, so the crystal may be unstable against one.", "Its volume ends 5% smaller than in the measured structure from which it began. The calculation leaves out thermal and zero-point expansion.", "The strongest bonds, judged by their lengths, form separate CoH₁₉C₁₅O groups, and the shortest contact between those is H–H at 2.27 Å. Between atoms other than H it is C–O at 3.27 Å.", "The formation energy is relative to ferromagnetic fcc Co (lower in r²SCAN+rVV10 than its usual form), H₂ molecules, graphite and O₂ molecules.", "No moments survive from a start with parallel spins.", "The band gap is direct, at the zone-boundary point k = (0, 0.5, 0). The valence bands are as high at a point near k = (0.16, 0.25, 0.15), to within 0.01 eV. The conduction bands are as low at the zone-boundary point k = (−0.5, 0.5, 0.5), to within 0.01 eV. Here k is in the reciprocal axes of the conventional cell."]}, "run_times": {"relaxation_and_ground_state": ["The learned potential PET-OMat, first guess at the structure, which DFT may not use (72 atoms): 28 s on 4 vCPUs (Intel Xeon).", "r²SCAN+rVV10 single point, 4 runs (72 atoms, 18 k-points, spin-polarised): 10 to 52 s each on 16 vCPUs, summing to 88 s.", "r²SCAN+rVV10 relaxation, 5 runs (72 atoms): from 13 s (18 k-points, 2 steps) to 41 s (75 k-points, 2 steps) on 16 vCPUs, summing to 2.1 min.", "r²SCAN+rVV10 single point with band energies, 2 runs (72 atoms, 18 k-points): 52 s (bands at 46 k-points) and 2.2 min (bands at 96 k-points) on 16 vCPUs (Intel Xeon).", "Together these used 1.8 vCPU-hours."]}}